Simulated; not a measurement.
{"formula": "Sc2In", "space_group": "P6_3/mmc", "property": "phonon spectrum", "method": {"name": "harmonic phonons by finite displacements in r²SCAN", "program": "The DFT code for the forces and phonopy 4.13 for the interpolation, with our own scripts for the force constants and sums", "known_error": "In our tests on crystals that r²SCAN makes magnetic metals, the highest optical frequency at Γ, without any longitudinal shift, was typically 4% from the measured one and at worst 19% (12 crystals), but it gave a stable ferromagnet (hcp Co) a large imaginary mode in two programs."}, "notes": ["The force constants are from frozen waves at 8 distinct wavevectors, on a superlattice that is at least 12 Å across.", "The electrons are smeared by 0.15 eV, which weakens any anomaly that comes from the Fermi surface.", "The sums over the modes are given whether or not the crystal survives to each temperature, and leave out anharmonicity, thermal expansion, the electrons' part and the spins' part.", "The k-points can move a metal's low modes far: in our tests a denser mesh raised one by half in one metal, and made a large imaginary one real in another.", "The spectrum is that of this magnetic state, and weak moments that the real metal lacks could hide an instability.", "An instability that the Fermi surface causes between the calculated wavevectors could be missed, as could a weak one to a uniform strain.", "The Debye temperature is that of a Debye spectrum with the same mean frequency, and can lie far from the usual one, which rests on the sound waves.", "The dispersion's lines are in the reciprocal axes of the conventional cell, and run from Γ up to the wave that doubles the primitive cell. A point with * is interpolated, which is least sure for the lowest branches, and can make a real mode imaginary.", "The remaining notes are on the crystal's structure and ground state.", "r²SCAN can give a metal moments that are too large, or that the real one lacks, and can choose the wrong order."], "caution": "Some of these results are doubtful; see the notes after them.", "values": {"has_imaginary_modes": false, "highest_frequency_cm-1": 244, "optical_frequencies_at_gamma_cm-1": [72, 90, 90, 122, 136, 161, 161, 164, 164, 167, 199, 221, 221, 232, 232], "frequencies_at_zone_boundary_cm-1": {"M": [43, 61, 71, 78, 83, 104, 120, 121, 128, 147, 149, 153, 163, 193, 207, 232, 232, 238], "A": [68, 68, 68, 68, 100, 100, 140, 140, 164, 164, 164, 164, 194, 194, 227, 227, 227, 227], "L": [83, 83, 91, 91, 108, 108, 126, 126, 138, 138, 163, 163, 180, 180, 230, 230, 233, 233]}, "dispersion_cm-1": {"(ζ, 0, 0)": {"ζ = 0": [0, 0, 0, 72, 90, 90, 122, 136, 161, 161, 164, 164, 167, 199, 221, 221, 232, 232], "ζ = 1/8*": [25, 28, 48, 70, 86, 90, 121, 136, 148, 156, 157, 162, 178, 196, 222, 223, 229, 232], "ζ = 1/4*": [48, 50, 66, 75, 88, 90, 119, 128, 140, 145, 146, 156, 183, 190, 222, 225, 227, 234], "ζ = 3/8*": [56, 61, 66, 68, 86, 111, 114, 119, 133, 144, 146, 151, 172, 192, 212, 229, 231, 237], "ζ = 1/2": [43, 61, 71, 78, 83, 104, 120, 121, 128, 147, 149, 153, 163, 193, 207, 232, 232, 238]}, "(ζ, ζ, 0)": {"ζ = 0": [0, 0, 0, 72, 90, 90, 122, 136, 161, 161, 164, 164, 167, 199, 221, 221, 232, 232], "ζ = 1/6": [55, 56, 65, 73, 85, 100, 120, 124, 138, 138, 145, 154, 185, 186, 219, 225, 230, 234], "ζ = 1/4*": [57, 66, 68, 78, 86, 111, 112, 122, 132, 137, 137, 152, 177, 186, 216, 223, 230, 241], "ζ = 1/3": [54, 70, 70, 74, 108, 109, 109, 118, 118, 138, 138, 154, 180, 180, 220, 220, 227, 244], "ζ = 1/2": [43, 61, 71, 78, 83, 104, 120, 121, 128, 147, 149, 153, 163, 193, 207, 232, 232, 238]}, "(0, 0, ζ)": {"ζ = 0": [0, 0, 0, 72, 90, 90, 122, 136, 161, 161, 164, 164, 167, 199, 221, 221, 232, 232], "ζ = 1/8*": [20, 20, 37, 76, 89, 89, 132, 137, 161, 161, 164, 164, 165, 199, 222, 222, 232, 232], "ζ = 1/4*": [39, 39, 68, 85, 85, 85, 140, 150, 162, 162, 164, 164, 164, 199, 223, 223, 231, 231], "ζ = 3/8*": [55, 55, 78, 78, 90, 96, 139, 146, 163, 163, 164, 164, 181, 199, 225, 225, 229, 229], "ζ = 1/2": [68, 68, 68, 68, 100, 100, 140, 140, 164, 164, 164, 164, 194, 194, 227, 227, 227, 227]}}, "density_of_states": {"bin_width_cm-1": 20, "percent_of_modes": [0, 0, 2, 12, 12, 10, 12, 13, 10, 6, 3, 18, 1]}, "mean_frequency_cm-1": 146, "mean_frequency_by_element_cm-1": {"Sc": 164, "In": 109}, "debye_temperature_of_the_mean_frequency_K": 279, "widest_gap_cm-1": 8, "branch_groups": [{"branches": 14, "range_cm-1": [0, 199], "kinetic_energy_percent": {"Sc": 61, "In": 39}}, {"branches": 4, "range_cm-1": [207, 244], "kinetic_energy_percent": {"Sc": 88, "In": 12}}], "zero_point_energy_meV_per_atom": 27.1, "vibrational_free_energy_meV_per_atom": {"50 K": 27, "100 K": 22, "200 K": 1, "298 K": -32, "600 K": -175, "1000 K": -425}, "vibrational_entropy_J_per_K_mol_atoms": {"50 K": 4.0, "100 K": 13.0, "200 K": 27.1, "298 K": 36.4, "600 K": 53.4, "1000 K": 66.1}, "isochoric_heat_capacity_J_per_K_mol_atoms": {"50 K": 8.5, "100 K": 17.4, "200 K": 22.5, "298 K": 23.8, "600 K": 24.7, "1000 K": 24.8}, "isochoric_specific_heat_at_298_K_J_per_g_K": 0.349, "mean_on_site_force_constant_N_per_m": {"Sc": 79, "In": 94}, "rms_displacement_along_one_axis_at_298_K_Å": {"Sc": 0.1, "In": 0.091}, "rms_displacement_along_one_axis_at_0_K_Å": {"Sc": 0.051, "In": 0.04}, "rms_displacement_by_axis_at_298_K_Å": {"Sc": {"c": 0.106, "perpendicular to c": 0.098}, "In": {"c": 0.095, "perpendicular to c": 0.088}}}, "structure": {"cell": {"a": 5.034, "c": 6.296}, "sites": [["Sc", "2a", 0, 0, 0], ["Sc", "2c", "1/3", "2/3", 0.25], ["In", "2d", "1/3", "2/3", 0.75]], "relaxed_in": "r²SCAN", "starting_structure": "a calculated one from the Materials Project"}, "ground_state": {"method": "r²SCAN", "program": "dft", "energy_above_hull_meV_per_atom": 0, "magnetic_order": "ferromagnetic", "kind_of_order_is_decided_in_this_method": false}, "notes_on_the_results": {"notes": ["Those differ slightly, which adds to the error of any difference between the runs, and can by itself fail a check.", "The zone's boundary is listed only where a wave doubles the cell. The softest mode there has 96% of its kinetic energy on Sc. Sc moves furthest.", "The forces are those of its calculated ferromagnetic order at 0 K.", "The remaining notes are on the crystal's structure and ground state.", "The magnetic order is undecided, since the lowest states are too close to rank with confidence."]}, "run_times": {"this_property": ["r²SCAN single point (6 atoms, 864 k-points, spin-polarised): 32 s on 4 vCPUs (AMD EPYC).", "r²SCAN single point, 19 runs (spin-polarised): from 42 s (6 atoms, 864 k-points) to 4.2 min (18 atoms, 288 k-points) on 16 vCPUs (AMD EPYC), summing to 37 min.", "r²SCAN single point, 7 runs (36 atoms, 144 k-points, spin-polarised): 20 to 30 min each on 16 vCPUs (AMD EPYC), summing to 2.7 h.", "phonopy, phonon spectrum and thermal properties from given force constants (6 atoms): 2 s on 4 vCPUs (AMD EPYC).", "phonopy, phonon density of states from given force constants (6 atoms): 2 s on 4 vCPUs (AMD EPYC).", "phonopy, phonon dispersion from given force constants (6 atoms): 1 s on 4 vCPUs (AMD EPYC).", "Together these used 53 vCPU-hours."]}}